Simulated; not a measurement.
{"formula": "Sr4Zr4O11", "space_group": "Pm", "property": "infrared spectrum", "method": {"name": "r²SCAN, from the harmonic vibrations at Γ and the Born charges", "program": "dft", "known_error": "In our tests of r²SCAN on 200 measured infrared and Raman lines of 41 crystals, half of the frequencies were within 1.6% and nine in ten within 7%, soft ones worst, but no intensity was compared with a measurement."}, "notes": ["By symmetry, the optical modes are 30A′ + 24A″, seen in both Raman and infrared spectra.", "Only a few kinds of bond are examined in naming a mode's motion, so it may also stretch others.", "The lines are at their harmonic, transverse frequencies. Stability away from Γ wasn't calculated. Intensities are areas, averaged over directions and for a mole of the formula as it's written. A relative one has the largest as 100. Brackets give the direction of the field that is absorbed. Only the main shares of the kinetic energy are given."], "caution": "Some of these results are doubtful; see the notes after them.", "values": {"infrared_active_lines": 54, "strongest_line_cm-1": null}, "structure": {"cell": {"a": 5.8, "b": 8.219, "c": 5.841, "beta": 90.09}, "sites": [["Sr", "1a", 0, 0, 0], ["Sr", "1a", 0.4911, 0, 0.5046], ["Sr", "1b", 0.4974, 0.5, 0.4575], ["Sr", "1b", 0.9775, 0.5, 0.942], ["Zr", "2c", 0.4949, 0.2492, 0.9752], ["Zr", "2c", 0.9938, 0.2507, 0.4728], ["O", "1a", 0.5713, 0, 0.9492], ["O", "1a", 0.9277, 0, 0.4508], ["O", "1b", 0.0622, 0.5, 0.492], ["O", "2c", 0.2116, 0.2134, 0.7583], ["O", "2c", 0.2835, 0.2164, 0.2567], ["O", "2c", 0.7112, 0.2834, 0.6877], ["O", "2c", 0.7797, 0.2866, 0.1867]], "relaxed_in": "r²SCAN", "starting_structure": "a calculated one from the Open Quantum Materials Database"}, "ground_state": {"method": "r²SCAN", "program": "dft", "energy_above_hull_meV_per_atom": 57, "magnetic_order": "none"}, "notes_on_the_results": {"notes": ["In r²SCAN the gap is only 0.21 eV, under the 0.3 eV that we ask of an infrared spectrum. So the spectrum's numbers are only as calculated, and none but the number of lines counts as a value.", "The Born charges, as means over directions and each element's atoms, are 2.46 for Sr, 5.81 for Zr and −3.01 for O. A line's dipole needn't follow from the mean Born charges, since their principal values run from 1.94 to 3.16 for Sr and from −6.64 to −1.73 for O.", "The remaining notes are on the crystal's structure and ground state.", "In r²SCAN, a gap as narrow as this crystal's is often half the real one, or less."]}, "run_times": {"this_property": ["r²SCAN DFPT Γ-point phonons, permittivity and Born charges with their ground state (19 atoms, 150 k-points, further k-points of its own for the field's response): 6.3 min on 16 vCPUs (AMD EPYC)."]}}